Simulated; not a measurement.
{"formula": "YRu2IrB", "space_group": "P4/mmm", "property": "relaxed structure and formation energy", "method": {"name": "r²SCAN", "program": "dft", "known_error": "On alloys and other crystals with few anions or none in our tests, it missed measured formation enthalpies by 0.05 eV per atom and volumes by 1.5% on average. Its competing phases and elements may have used any of our builds. Put on one zero, their energies agreed within 0.13 meV per atom in nine of ten, but about one magnetic run in fifty ended in another state."}, "notes": ["A learned potential took the relaxation's first steps, and DFT finished it. No distortion of lower symmetry was looked for, except any that an order of spins or orbitals brings, so the crystal may be unstable against one.", "The values with spin–orbit coupling rest on a further run, with no atom moved. All the others leave it out.", "The hull is built from a list of measured and predicted phases of these elements, in the same method. Most of those were relaxed by a learned potential and then loosely by DFT, which in a few left the potential's cell as it was.", "In our tests the cohesive energies of 22 transition metals missed by 0.4 eV per atom on average, and a compound carries its elements' errors in proportion.", "The states at the Fermi level are averaged over about 0.1 eV.", "The formation energy is relative to hcp Y (ferromagnetic in r²SCAN, unlike the real metal; the moments lower that metal by about 40 meV per Y atom), hcp Ru, fcc Ir and α-rhombohedral B.", "Our list of phases has no other structure of this formula, so none was compared."], "values": {"formation_energy_eV_per_atom": -0.492, "energy_above_hull_meV_per_atom": 79, "cohesive_energy_eV_per_atom": 6.5, "band_gap_eV": 0.0, "states_at_fermi_level_per_eV_per_atom": 0.54, "unenhanced_sommerfeld_coefficient_mJ_per_K2_per_mol_of_atoms": 1.27, "density_g_per_cm3": 11.23, "volume_Å3_per_atom": 14.62, "magnetic_order": "none", "formation_energy_with_spin_orbit_eV_per_atom": -0.485, "band_gap_with_spin_orbit_eV": 0.0, "states_at_fermi_level_with_spin_orbit_per_eV_per_atom": 0.58, "dimensions_of_bonding": 3, "is_polar": false, "nearest_neighbours_Å": {"Ir–B": 2.08, "Ru–B": 2.1, "Y–Ru": 2.95}, "neighbours": {"Y": "8 Ru at 2.95 Å and 4 Ir at 2.97 Å [cuboctahedron]", "Ru": "2 B at 2.10 Å (180° apart), 4 Y at 2.95 Å, 4 Ir at 2.95 Å and 4 Ru at 2.97 Å", "Ir": "2 B at 2.08 Å (180° apart), 8 Ru at 2.95 Å and 4 Y at 2.97 Å", "B": "2 Ir at 2.08 Å and 4 Ru at 2.10 Å [BIr₂Ru₄ octahedron]"}, "lowest_mixture_of_other_formulas": [{"formula": "YRu2B2", "space_group": "Fddd", "share_of_atoms": 0.5, "formation_energy_eV_per_atom": -0.617, "structure_is_by_analogy": true}, {"formula": "YIr2", "space_group": "Fd-3m", "share_of_atoms": 0.3, "formation_energy_eV_per_atom": -0.872, "structure_is_from": "the Materials Project"}, {"formula": "Ru", "share_of_atoms": 0.2}], "energy_above_that_mixture_meV_per_atom": 79}, "structure": {"cell": {"a": 4.194, "c": 4.155}, "sites": [["Y", "1a", 0, 0, 0], ["Ru", "2e", 0, 0.5, 0.5], ["Ir", "1c", 0.5, 0.5, 0], ["B", "1d", 0.5, 0.5, 0.5]], "relaxed_in": "r²SCAN", "before_relaxation": {"source": "a calculated one from the Alexandria database", "space_group": "P4/mmm", "cell": {"a": 4.224, "c": 4.19}, "sites": [["Y", "1a", 0, 0, 0], ["Ru", "2e", 0, 0.5, 0.5], ["Ir", "1c", 0.5, 0.5, 0], ["B", "1d", 0.5, 0.5, 0.5]]}}, "notes_on_the_results": {"notes": ["No lower state came from starting with parallel or opposed spins."]}, "run_times": {"relaxation_and_ground_state": ["The learned potential PET-MAD, first guess at the structure, which DFT may not use (5 atoms): 11 s on 4 vCPUs (AMD EPYC).", "r²SCAN single point, 11 runs: from 8 s (5 atoms, 432 k-points, light settings) to 29 s (10 atoms, 216 k-points, spin-polarised, light settings) on 4 vCPUs (Intel Xeon), summing to 3.1 min.", "r²SCAN relaxation (5 atoms, 490 k-points, 5 steps): 13 s on 4 vCPUs (Intel Xeon).", "r²SCAN single point with band energies (5 atoms, 588 k-points, bands at 270 k-points): 12 s on 4 vCPUs (Intel Xeon).", "r²SCAN single point with density of states (5 atoms, 250 k-points, 2,000-point k-mesh for the density of states): 14 s on 4 vCPUs (Intel Xeon).", "r²SCAN+SOC single point with density of states (5 atoms, 250 k-points, 2,000-point k-mesh for the density of states): 9 s on 16 vCPUs (Intel Xeon).", "Together these used 18 vCPU-minutes."]}}